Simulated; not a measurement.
{"formula": "Sm2Ti2O5S2", "space_group": "I4/mmm", "property": "relaxed structure and ground state", "method": {"name": "rev-vdW-DF2", "program": "VASP 6.6.1", "in_general": "The crystal is relaxed with density functional theory in VASP, a plane-wave PAW code, using rev-vdW-DF2, a nonlocal van der Waals functional, with spin. DFT starts from a learned potential's guess (PET-MAD or PET-OMat) where that lies near the starting structure, and from the starting structure too where the guess goes far. A few collinear magnetic orders are tried wherever a moment survives, and the relaxation keeps the starting symmetry unless such an order lowers it. All this is at 0 K, for perfectly ordered crystals, without zero-point energy, spin–orbit coupling or a Hubbard U. VASP gives the energies, forces and stresses, and our own optimiser moves the atoms and the cell, with the stress corrected for the finite cutoff.", "caveats": ["Sm's empty 4f level may really lie below the conduction band, and narrow the gap.", "Holding 4f in the core can leave false steps in formation energy against La and Lu, which keep it in the valence. We haven't measured them in rev-vdW-DF2. A frozen 4f shell overstates the lanthanides' contraction. In our r²SCAN tests against measured cells, insulators' volumes were typically 2% too large with Pr or Nd and 1 to 2% too small with Dy to Tm, against 0.5% too large with Y, La or Lu.", "Our PAW files hold the 4f electrons of Sm in the core, as those of a trivalent ion, so its 4f moments and levels are left out unless a method treats that shell by name."]}, "notes": ["Sm is calculated as trivalent, with its 4f electrons held in the core, so their moment and levels are left out."], "values": {"volume_Å3_per_atom": 15.29, "density_g_per_cm3": 5.34, "formation_energy_eV_per_atom": -3.061, "band_gap_eV": 0.77, "least_direct_gap_eV": 0.77, "magnetic_order_without_4f_moments": "none"}, "structure": {"cell": {"a": 3.818, "c": 23.075}, "sites": [["Sm", "4e", 0, 0, 0.3336], ["Ti", "4e", 0, 0, 0.0781], ["O", "2a", 0, 0, 0], ["O", "8g", 0, 0.5, 0.0979], ["S", "4e", 0, 0, 0.2047]], "relaxed_in": "rev-vdW-DF2", "starting_structure": "a measured one from the Crystallography Open Database", "before_relaxation": {"space_group": "I4/mmm", "cell": {"a": 3.819, "c": 22.964}, "sites": [["Sm", "4e", 0, 0, 0.3338], ["Ti", "4e", 0, 0, 0.0781], ["O", "2a", 0, 0, 0], ["O", "8g", 0, 0.5, 0.0975], ["S", "4e", 0, 0, 0.2037]]}}, "measured": ["Measured at an unlisted temperature: a = 3.819 Å and c = 22.964 Å (C. R. Acad. Sci. Paris, T. 1, Serie II 2, 93, 1999; COD 1009075). The relaxed volume is 0.4% larger. In the measured cell, the relaxed fractional coordinates put every atom within 0.03 Å of its measured place."], "notes_on_the_results": {"notes": ["Relaxed Sm₂Ti₂O₅S₂: space group I4/mmm, 11 atoms in the primitive cell, 15.29 Å³ per atom, 5.34 g/cm³", "Neighbours: Sm has 4 O at 2.48 Å and 5 S (4 at 2.84 and 1 at 2.98 Å). Ti has 5 O (1 at 1.80 and 4 at 1.96 Å) and 1 S at 2.92 Å [TiO₅S octahedron, uneven bonds, angles 77 to 103°]. O1 has 2 Ti at 1.80 Å (180° apart). O2 has 2 Ti at 1.96 Å (153° apart) and 2 Sm at 2.48 Å. S has 5 Sm (4 at 2.84 and 1 at 2.98 Å) and 1 Ti at 2.92 Å. The shortest Sm–Ti distance is 3.38 Å, Ti–Ti 3.60 Å and Sm–Sm 3.82 Å.", "Formation energy: −3.061 eV per atom, from rhombohedral Sm (space group R-3m), ω-Ti (space group P6/mmm; rev-vdW-DF2 puts this form 11 meV per atom lower than hcp Ti), O₂ molecules and orthorhombic S₈ (space group Fddd).", "Holding 4f in the core can leave false steps in formation energy against La and Lu, which keep it in the valence. We haven't measured them in rev-vdW-DF2. A frozen 4f shell overstates the lanthanides' contraction. In our r²SCAN tests against measured cells, insulators' volumes were typically 2% too large with Pr or Nd and 1 to 2% too small with Dy to Tm, against 0.5% too large with Y, La or Lu. Sm's empty 4f level may really lie below the conduction band, and narrow the gap.", "Magnetism: no moments survive from a start with parallel spins. Sm's 4f moment is left out, since its 4f electrons are held in the core.", "Band gap (rev-vdW-DF2): 0.77 eV, direct, at Γ."]}, "run_times": {"this_calculation": ["VASP, rev-vdW-DF2 single point, 3 runs (11 atoms): from 42 s (25 k-points, spin-polarised, light settings) to 56 s (128 k-points) on 16 vCPUs, summing to 2.5 min.", "The learned potential PET-OMat, finite-difference Hessian to precondition DFT's relaxation (11 atoms): 11 s on 4 vCPUs (AMD EPYC).", "VASP, rev-vdW-DF2 relaxation (11 atoms, 72 k-points, 3 steps): 2.0 min on 16 vCPUs (Intel Xeon).", "VASP, rev-vdW-DF2 single point with band energies (11 atoms, 128 k-points, bands at 102 k-points): 2.4 min on 16 vCPUs (Intel Xeon).", "Together these used 1.9 vCPU-hours."]}}